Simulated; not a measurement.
{"formula": "BaBe2Si2O7", "space_group": "Pmn2_1", "property": "point defect", "of": {"defect": "N on O's site", "site": ["O", "2a", 0, 0.7751, 0.4093]}, "method": {"name": "HSE06 supercell at one k-point, with the atoms held where r²SCAN left them after a search in PBEsol, and corrected for its size", "program": "VASP 6.6.1, with our DFT code for the band gap and the permittivities, and pydefect 0.10.1 for the correction"}, "notes": ["Only the nearest neighbours are listed, so longer bonds may be left out.", "The remaining notes are on the crystal's structure and ground state.", "The gap in r²SCAN is typically 20 to 30% too narrow, by our tests."], "caution": "Some of these results are doubtful; see the notes after them.", "values": {"host_band_gap_eV": 7.64, "stable_charges": null, "transition_levels": [{"charges": "+3/+2", "above_valence_band_eV": 0.21, "below_conduction_band_eV": 7.43}, {"charges": "+2/0", "above_valence_band_eV": null, "below_conduction_band_eV": null}, {"charges": "0/-1", "above_valence_band_eV": 2.64, "below_conduction_band_eV": 5.0}]}, "structure": {"cell": {"a": 11.648, "b": 4.918, "c": 4.675}, "sites": [["Ba", "2a", 0, 0.2027, 0], ["Be", "4b", 0.2491, 0.8308, 0.007], ["Si", "4b", 0.1285, 0.675, 0.5209], ["O", "2a", 0, 0.7751, 0.4093], ["O", "4b", 0.133, 0.7302, 0.8603], ["O", "4b", 0.1394, 0.3553, 0.4522], ["O", "4b", 0.2231, 0.8663, 0.3579]], "relaxed_in": "r²SCAN", "starting_structure": "a measured one from the Crystallography Open Database"}, "ground_state": {"method": "r²SCAN", "program": "our DFT code", "energy_above_hull_meV_per_atom": 0, "magnetic_order": "none"}, "notes_on_the_results": {"notes": ["Charges from +3 to −1 were calculated, in a supercell of 96 atoms whose images lie 9.8 Å apart. There, at one mean-value k-point, away from Γ, VASP relaxed 18 defect structures with PBEsol, and then, with r²SCAN, the best at each charge that the defect held. A relaxation stops, often at its first step in the second functional, once it is predicted to gain under 4 meV more in the first or 8 meV in the second, and that gain is counted. One that runs out of steps may have up to 50 meV left. The size correction (after Kumagai and Oba) uses a static permittivity of 8.7 to 9.5 by axis. Of three sites it is on the one that is lowest at a charge of −1, by 0.36 and 0.91 eV in PBEsol. Its other charges were started only there, and on another site its levels may differ. Of the four sites that O has, only three were calculated.", "VASP then ran HSE06 on five of the defect's structures and on the perfect cell, with the atoms held. Those are the states that were stable in r²SCAN or might become so, and the hybrid hasn't tested any other charge. The valence-band top is the perfect cell's highest level, moved by r²SCAN's step from its k-point to the true top, and the gap of 7.6 eV is HSE06's by our DFT code.", "The study in r²SCAN has these doubts. The closed shell at a charge of +1 came out unstable beside a stable open one, from whose structure it wasn't started. So a lower form or spin of it may have been missed, and its energy and levels aren't settled. The hybrid ran only on its structures, so a level beside a charge of +1 isn't settled here either.", "As the Fermi level rises through the gap, the defect's charge seems to go from +3 to +2, then 0, then −1. (+3/+2) lies 0.21 eV above the valence-band top and 7.43 eV below the conduction-band bottom. (+2/0) isn't settled, and came out 1.05 eV above the valence-band top and 6.59 eV below the conduction-band bottom. It takes more than one electron at once (negative U), and there the charge +1 lies 0.31 eV higher. (0/−1) lies 2.64 eV above the valence-band top and 5.00 eV below the conduction-band bottom.", "Counting from the valence-band top, the study from r²SCAN's energies, in the same gap, has (+3/+2) at 0.32 eV; (+2/0) at 0.94 eV; (0/−1) at 2.76 eV. Not all of that study's levels are settled.", "At a charge of −1, it has 2 Si at 1.66 Å, where O had 2 Si at 1.66 Å. At a charge of 0, with one unpaired electron and 77% of the atoms' spin on one N, it has 2 Si at 1.74 Å, where O had 2 Si at 1.66 Å. At a charge of +2, with one unpaired electron and 93% of the atoms' spin on one O and one N, it has 1 O at 1.35 Å and 2 Si at 1.77 to 1.83 Å, where O had 2 Si at 1.66 Å, and lies 0.3 Å off the site, and one Si atom has moved 1.1 Å off its site. At a charge of +3, it has 1 O at 1.24 Å and 1 Si at 1.85 Å, where O had 2 Si at 1.66 Å (of which 1 Si is now 1.93 Å away), and lies 0.4 Å off the site, and one O atom has moved 1.3 Å towards the defect's site.", "At a charge of +3, HSE06 leaves a force of 1.7 eV/Å, net of any in the perfect cell, on an atom, so that state might gain up to some tenths of an eV by relaxing.", "That near the valence-band top, and at so high a charge, (+3/+2) may not lie in the gap at all, given the error of the correction for the cell's size.", "In the study in r²SCAN, the last hole at a charge of +3 is bound hardly more deeply, if at all, than one that traps itself in the perfect crystal, which gains 0.97 eV with its self-interaction avoided. So it may belong or pass to the host, and that charge may not be stable. HSE06 often makes so wide a gap too narrow, by a few tenths of an eV or, in the widest, by over 2 eV, so levels may lie further from one edge or both than is given, and one just inside the true gap may be missed."], "on_the_method": {"known_error": "Only two deep acceptors' levels were checked, which were 0.06 and 0.13 eV deeper than measured."}}, "run_times": {"this_property": ["Our DFT code, r²SCAN single point (24 atoms, 32 k-points): 13 s on 4 vCPUs (AMD EPYC).", "Our DFT code, HSE06 single point with band energies (24 atoms, 18 k-points, bands at 2 k-points): 61 s on 16 vCPUs (AMD EPYC).", "Our DFT code, r²SCAN single point with band energies (24 atoms, 72 k-points, bands at 4 k-points): 24 s on 4 vCPUs (AMD EPYC).", "Our DFT code, r²SCAN DFPT Γ-point phonons, permittivity and Born charges with their ground state (24 atoms, 32 k-points, further k-points of its own for the field's response): 42 s on 16 vCPUs (AMD EPYC).", "pydefect, finite-size charge corrections, 23 runs: 2 to 3 s each on 4 vCPUs, summing to 59 s.", "Its runs, timed or not, include those on the perfect crystal, and the semilocal search for the defect's structures."]}}